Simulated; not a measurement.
{"material": "amorphous Y₁O₁.₂₉N₀.₁₄ on 4H-SiC", "family": "amorphous insulators on GaN and silicon carbide", "design": {"channel": "4H-SiC", "host": "Y", "guest": "Y", "share": 0.1, "nitrogen": 0.1}, "what": "one cell of amorphous Y₁O₁.₂₉N₀.₁₄", "formula": "Y42N6O54", "method": "Quenched from the melt with the learned potential PET-MAD, which also gave the vibrations, and relaxed with its cell in r²SCAN (our DFT code). The gap with vibrations is from one snapshot, so its difference from the gap at rest is noisy. A gap is at Γ. It passes over one filled level for every 20 anions, and up to as many empty ones that are spread over fewer than ten atoms. The optical permittivity is from r²SCAN in VASP.", "check_against_measurements": {"summary": "Barriers for holes were compared with 18 photoemission values from three groups, mostly of simple oxides on GaN. A change of insulator within one group's values was 0.63 eV off, against 1.03 eV for predicting no change, but among the metal oxides alone it was hardly better than predicting no change. Barriers for electrons failed the same check (1.6 eV off, no better than no change), and oxynitrides, the interface's own dipole and the other properties are unchecked.", "properties": {"barrier for holes": {"bar": "missed, with an error in a change of 0.63 eV, where 0.5 was allowed and predicting no change gives 1.03", "least_change_taken_as_resolved": "0.65 eV"}}, "failed": {"barrier for electrons": "an error in a change of 1.63 eV, against a bar of 0.50 and 1.60 for predicting no change"}}, "known_limit": "Against 12 measured cases on GaN and SiC, ten of this method's conduction edges were within about 0.8 eV, as often high as low. MgO's was about 3 eV too low, and that of an oxide of Al and Ti 1.5 eV too high. So a change in the barrier for electrons between insulators was no better than predicting none.", "caveats": ["By our own rule, a cell is partly crystallised if its cations' strongest Bragg peak is over half a perfect crystal's. Glassy ones have 0.15 to 0.4 of it, and some lie between.", "The hybrid's gaps of these glasses can miss those of real films by about 2 eV either way. Silica's is 9.9 eV against a measured 8.9 (Afanas'ev and Stesmans, 2000), and MgO's barriers on GaN are 2.3 eV for holes and 0.1 for electrons, against a measured 1.2 and 2.8 (Supardan and colleagues, 2019)."], "quench_ps": 13.8, "partly_crystallised": false, "density_g_cm3": 4.911, "optical_permittivity_zz": 4.061, "gap_ev": {"r2scan": 2.822, "hse06": 3.581, "dielectric_dependent_pbe0": 4.274, "dielectric_dependent_pbe0_with_vibrations": 4.234}, "cations": {"Y": {"anions_around": 5.881, "median_bond_angstrom": 2.29}}, "largest_force_left_ev_angstrom": 0.042, "structure_from_learned_potential": {"lattice_angstrom": [[11.699, 0.0, 0.0], [0.0, 11.699, 0.0], [0.0, 0.0, 11.699]], "sites_fractional": [["O", 0.6699, 0.221, 0.7877], ["Y", 0.3728, 0.22, 0.6487], ["Y", 0.4333, 0.0791, 0.4402], ["O", 0.0236, 0.5238, 0.7667], ["Y", 0.7665, 0.8118, 0.226], ["O", 0.463, 0.3937, 0.6266], ["O", 0.7949, 0.1684, 0.4915], ["Y", 0.9935, 0.9885, 0.3118], ["O", 0.8945, 0.365, 0.2053], ["O", 0.5685, 0.1831, 0.3357], ["Y", 0.7357, 0.0559, 0.0734], ["O", 0.539, 0.1793, 0.5724], ["O", 0.7124, 0.3951, 0.3823], ["O", 0.4647, 0.3915, 0.2622], ["Y", 0.1226, 0.5252, 0.4926], ["Y", 0.1546, 0.6936, 0.7538], ["O", 0.6299, 0.2135, 0.067], ["N", 0.1382, 0.8686, 0.6906], ["Y", 0.2812, 0.2349, 0.9299], ["O", 0.0138, 0.9363, 0.4943], ["O", 0.738, 0.4628, 0.6273], ["Y", 0.0143, 0.1144, 0.9202], ["O", 0.3446, 0.343, 0.0716], ["Y", 0.4729, 0.2135, 0.1794], ["N", 0.0639, 0.3379, 0.5209], ["O", 0.1351, 0.5605, 0.1528], ["O", 0.1227, 0.724, 0.4528], ["O", 0.5373, 0.5375, 0.4328], ["O", 0.2335, 0.3123, 0.7484], ["O", 0.777, 0.9449, 0.6726], ["Y", 0.4964, 0.868, 0.295], ["Y", 0.2817, 0.4376, 0.2209], ["Y", 0.2887, 0.7027, 0.0075], ["N", 0.7107, 0.7043, 0.8293], ["O", 0.4561, 0.3227, 0.8651], ["O", 0.9878, 0.1762, 0.3335], ["O", 0.3886, 0.1175, 0.0381], ["Y", 0.8866, 0.3203, 0.4113], ["O", 0.3511, 0.7948, 0.8544], ["Y", 0.2001, 0.8972, 0.5032], ["Y", 0.538, 0.1452, 0.9022], ["O", 0.6135, 0.7267, 0.3272], ["O", 0.9918, 0.7833, 0.2414], ["O", 0.763, 0.6224, 0.1954], ["O", 0.0583, 0.0337, 0.1169], ["Y", 0.2528, 0.0184, 0.1452], ["Y", 0.9424, 0.7468, 0.4503], ["O", 0.4082, 0.6046, 0.1275], ["Y", 0.7762, 0.8763, 0.8573], ["Y", 0.6786, 0.8311, 0.5403], ["Y", 0.1648, 0.2073, 0.4118], ["O", 0.2245, 0.8329, 0.1282], ["Y", 0.573, 0.5536, 0.2418], ["Y", 0.9368, 0.5495, 0.2178], ["N", 0.5778, 0.9571, 0.4456], ["Y", 0.7301, 0.5537, 0.4671], ["O", 0.344, 0.2509, 0.4546], ["O", 0.1918, 0.0594, 0.9197], ["Y", 0.3391, 0.4731, 0.7426], ["Y", 0.5232, 0.7201, 0.7853], ["O", 0.9961, 0.1498, 0.7367], ["N", 0.9344, 0.5507, 0.4103], ["O", 0.6318, 0.9412, 0.1879], ["O", 0.7547, 0.4559, 0.8726], ["Y", 0.4571, 0.4657, 0.9943], ["Y", 0.0169, 0.235, 0.1585], ["O", 0.1057, 0.7093, 0.9439], ["O", 0.953, 0.9412, 0.8781], ["Y", 0.3966, 0.6436, 0.4945], ["O", 0.1805, 0.0182, 0.3434], ["Y", 0.7087, 0.062, 0.3573], ["Y", 0.5307, 0.3436, 0.4403], ["Y", 0.6983, 0.1203, 0.6373], ["Y", 0.0832, 0.5018, 0.9637], ["Y", 0.0542, 0.3258, 0.7042], ["Y", 0.1908, 0.7127, 0.2805], ["O", 0.652, 0.9944, 0.9171], ["O", 0.8716, 0.1883, 0.0248], ["O", 0.4984, 0.5475, 0.8254], ["Y", 0.7737, 0.3506, 0.0347], ["Y", 0.0172, 0.8439, 0.0454], ["O", 0.2689, 0.5381, 0.9117], ["O", 0.8364, 0.0143, 0.2193], ["Y", 0.6131, 0.3948, 0.7529], ["O", 0.3375, 0.794, 0.3858], ["N", 0.2585, 0.5952, 0.6267], ["O", 0.0922, 0.3007, 0.9697], ["O", 0.6279, 0.4813, 0.0701], ["Y", 0.7509, 0.6167, 0.9997], ["O", 0.8276, 0.8079, 0.0375], ["O", 0.5257, 0.7362, 0.6068], ["O", 0.4006, 0.0379, 0.2579], ["O", 0.3008, 0.0408, 0.5843], ["Y", 0.833, 0.5757, 0.7357], ["O", 0.8159, 0.6937, 0.5813], ["O", 0.3936, 0.1077, 0.7952], ["Y", 0.9769, 0.9746, 0.6724], ["Y", 0.2784, 0.963, 0.7845], ["O", 0.2617, 0.5532, 0.3689], ["O", 0.1807, 0.2815, 0.2425], ["O", 0.8088, 0.8708, 0.3993], ["O", 0.9098, 0.5241, 0.0249]]}, "structure_after_r2scan": {"lattice_angstrom": [[11.612, -0.051, -0.236], [-0.051, 11.575, 0.108], [-0.236, 0.108, 11.785]], "sites_fractional": [["O", 0.6802, 0.2471, 0.825], ["Y", 0.373, 0.2147, 0.649], ["Y", 0.4405, 0.0717, 0.4448], ["O", 0.0244, 0.5214, 0.7699], ["Y", 0.7611, 0.81, 0.2316], ["O", 0.4612, 0.3952, 0.6301], ["O", 0.7972, 0.1844, 0.5205], ["Y", 0.9895, 0.9952, 0.3008], ["O", 0.9085, 0.4003, 0.1174], ["O", 0.5736, 0.1813, 0.349], ["Y", 0.7276, 0.0303, 0.0726], ["O", 0.5507, 0.1731, 0.5967], ["O", 0.7155, 0.4061, 0.3682], ["O", 0.4684, 0.3826, 0.2652], ["Y", 0.1247, 0.523, 0.4924], ["Y", 0.163, 0.6924, 0.7519], ["O", 0.6232, 0.195, 0.0717], ["N", 0.1375, 0.8675, 0.6847], ["Y", 0.2735, 0.2303, 0.9297], ["O", 0.0177, 0.9481, 0.4873], ["O", 0.7377, 0.4641, 0.6307], ["Y", 0.0071, 0.0994, 0.925], ["O", 0.3423, 0.3336, 0.0764], ["Y", 0.4756, 0.2051, 0.1843], ["N", 0.0658, 0.3351, 0.5288], ["O", 0.1433, 0.5696, 0.1474], ["O", 0.1262, 0.7251, 0.451], ["O", 0.5368, 0.5294, 0.4327], ["O", 0.2315, 0.3031, 0.747], ["O", 0.7786, 0.9527, 0.6669], ["Y", 0.4966, 0.8584, 0.2943], ["Y", 0.2871, 0.4399, 0.2201], ["Y", 0.2931, 0.6994, 0.0114], ["N", 0.7087, 0.707, 0.8237], ["O", 0.4514, 0.3229, 0.866], ["O", 0.9704, 0.192, 0.3268], ["O", 0.3865, 0.1108, 0.041], ["Y", 0.889, 0.3254, 0.4312], ["O", 0.3492, 0.7881, 0.8512], ["Y", 0.2012, 0.8983, 0.5033], ["Y", 0.5292, 0.1455, 0.908], ["O", 0.6321, 0.7165, 0.348], ["O", 0.986, 0.7796, 0.2406], ["O", 0.7579, 0.6247, 0.1836], ["O", 0.0564, 0.0478, 0.1227], ["Y", 0.249, 0.0151, 0.1445], ["Y", 0.9464, 0.749, 0.448], ["O", 0.4162, 0.5958, 0.1311], ["Y", 0.7758, 0.8803, 0.85], ["Y", 0.6812, 0.8292, 0.5391], ["Y", 0.1632, 0.211, 0.4086], ["O", 0.2281, 0.8283, 0.1292], ["Y", 0.5868, 0.5351, 0.2423], ["Y", 0.9355, 0.5629, 0.2099], ["N", 0.5819, 0.9506, 0.4363], ["Y", 0.7292, 0.56, 0.4681], ["O", 0.3483, 0.2464, 0.4556], ["O", 0.1871, 0.0512, 0.9239], ["Y", 0.3349, 0.4667, 0.7473], ["Y", 0.5195, 0.7236, 0.7812], ["O", 0.9713, 0.1494, 0.7419], ["N", 0.9356, 0.5488, 0.4035], ["O", 0.613, 0.9014, 0.161], ["O", 0.7745, 0.468, 0.8767], ["Y", 0.4515, 0.4598, 0.997], ["Y", 0.0112, 0.2457, 0.1472], ["O", 0.1212, 0.7082, 0.932], ["O", 0.9598, 0.9227, 0.8669], ["Y", 0.3997, 0.6341, 0.4957], ["O", 0.1788, 0.0267, 0.3414], ["Y", 0.7211, 0.0704, 0.3846], ["Y", 0.5327, 0.3398, 0.4469], ["Y", 0.7173, 0.1366, 0.6765], ["Y", 0.0729, 0.5102, 0.9664], ["Y", 0.0503, 0.3227, 0.7135], ["Y", 0.1928, 0.7123, 0.2817], ["O", 0.651, 0.0055, 0.8874], ["O", 0.8646, 0.168, 0.0235], ["O", 0.4979, 0.5491, 0.8305], ["Y", 0.7573, 0.3238, 0.0044], ["Y", 0.0047, 0.8092, 0.0349], ["O", 0.2665, 0.5291, 0.9157], ["O", 0.8133, 0.0219, 0.2338], ["Y", 0.6095, 0.409, 0.7564], ["O", 0.3415, 0.789, 0.3864], ["N", 0.2612, 0.5925, 0.6269], ["O", 0.0864, 0.2928, 0.9587], ["O", 0.6293, 0.4643, 0.0636], ["Y", 0.744, 0.6127, 0.9938], ["O", 0.8153, 0.8507, 0.0402], ["O", 0.5292, 0.7306, 0.6048], ["O", 0.4026, 0.0317, 0.2624], ["O", 0.3099, 0.0351, 0.5857], ["Y", 0.8383, 0.5832, 0.7373], ["O", 0.8263, 0.6951, 0.5804], ["O", 0.3819, 0.1078, 0.8012], ["Y", 0.9762, 0.9752, 0.665], ["Y", 0.2733, 0.9587, 0.7909], ["O", 0.2603, 0.5481, 0.3702], ["O", 0.1692, 0.2967, 0.2466], ["O", 0.8138, 0.8758, 0.4039], ["O", 0.931, 0.6296, 0.0183]]}, "run_times": ["r²SCAN and HSE06 on the channel's crystal in our DFT code (8 atoms): 8 s on 16 vCPUs (Intel Xeon).", "melt, quench and vibrations of the glass with PET-MAD, 6 runs (102 atoms): 1,821 to 2,378 s each on 4 vCPUs (AMD EPYC).", "r²SCAN relaxation of the glass in our DFT code, 6 runs (102 atoms): 200 to 579 s each on 16 vCPUs (AMD EPYC, Intel Xeon).", "levels of the glass in our DFT code, once with HSE06 and twice with dielectric-dependent PBE0, 6 runs (102 atoms): 327 to 630 s each on 16 vCPUs (AMD EPYC, Intel Xeon).", "melt and quench of the insulator on the channel with PET-MAD, 10 runs (272 atoms): 555 to 1,531 s each on 16 vCPUs (AMD EPYC, Intel Xeon).", "r²SCAN relaxation of the stack in our DFT code, 10 runs (368 atoms): 275 to 807 s each on 16 vCPUs (AMD EPYC, Intel Xeon)."]}